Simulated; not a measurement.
{"formula": "CeRu4P12", "space_group": "Im-3", "property": "relaxed structure and ground state", "method": {"name": "MS2", "program": "VASP 6.6.1", "in_general": "The crystal is relaxed with density functional theory in VASP, a plane-wave PAW code, using MS2, a meta-GGA functional, with spin. DFT starts from a learned potential's guess (PET-MAD or PET-OMat) where that lies near the starting structure, and from the starting structure too where the guess goes far. A few collinear magnetic orders are tried wherever a moment survives, and the relaxation keeps the starting symmetry unless such an order lowers it. All this is at 0 K, for perfectly ordered crystals, without zero-point energy, spin–orbit coupling, a Hubbard U or long-range dispersion forces. VASP gives the energies, forces and stresses, and our own optimiser moves the atoms and the cell, with the stress corrected for the finite cutoff. In our tests, runs on one structure settled in states up to 0.17 eV per atom apart, and volumes were up to 8% too small."}, "notes": ["Ce's 4f electrons are in the valence. Functionals often place such levels poorly, and we haven't tested MS2 on them."], "values": {"volume_Å3_per_atom": 15.25, "density_g_per_cm3": 5.87, "formation_energy_eV_per_atom": -0.675, "band_gap_eV": 0.39, "least_direct_gap_eV": 0.39, "magnetic_order": "none"}, "structure": {"cell": {"a": 8.034}, "sites": [["Ce", "2a", 0, 0, 0], ["Ru", "8c", 0.25, 0.25, 0.25], ["P", "24g", 0, 0.1417, 0.3581]], "relaxed_in": "MS2", "starting_structure": "a calculated one from the Materials Project", "before_relaxation": {"space_group": "Im-3", "cell": {"a": 8.055}, "sites": [["Ce", "2a", 0, 0, 0], ["Ru", "8c", 0.25, 0.25, 0.25], ["P", "24g", 0, 0.1433, 0.3565]]}}, "notes_on_the_results": {"notes": ["Relaxed CeRu₄P₁₂: space group Im-3, 17 atoms in the primitive cell, 15.25 Å³ per atom, 5.87 g/cm³", "Neighbours: Ce has 12 P at 3.09 Å and 8 Ru at 3.48 Å. Ru has 6 P at 2.35 Å and 2 Ce at 3.48 Å [RuP₆ octahedron, angles 82 to 98°]. P has 2 P at 2.28 Å, 2 Ru at 2.35 Å and 1 Ce at 3.09 Å.", "Formation energy: −0.675 eV per atom, from fcc Ce (space group Fm-3m), hcp Ru (space group P6_3/mmc) and black P (space group Cmce; measured enthalpies usually start from red P or else from white P, which lies higher).", "Magnetism: no moments survive from a start with parallel spins.", "Band gap (MS2): 0.39 eV, direct, at Γ. The conduction bands are as low at a point near k = (0.71, 0.29, 0.25), to within 0.01 eV. Here k is in the reciprocal axes of the conventional cell."]}, "run_times": {"this_calculation": ["VASP, MS2 single point, 3 runs (17 atoms): from 4.9 min (3×3×3 k-mesh, spin-polarised, light settings) to 23 min (128 k-points) on 4 vCPUs (AMD EPYC), summing to 46 min.", "The learned potential PET-OMat, finite-difference Hessian to precondition DFT's relaxation (17 atoms): 10 s on 4 vCPUs (AMD EPYC).", "VASP, MS2 relaxation (17 atoms, 32 k-points, 5 steps): 9.9 min on 4 vCPUs (AMD EPYC).", "VASP, MS2 single point with band energies (17 atoms, 5×5×5 k-mesh, bands at 44 k-points): 11 min on 16 vCPUs (AMD EPYC).", "Together these used 6.6 vCPU-hours."]}}